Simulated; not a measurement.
{"formula": "Ca3Mn2O8", "space_group": "R-3m", "property": "relaxed structure and formation energy", "method": {"name": "r²SCAN+U (U = 1.7 eV on Mn)", "program": "dft", "known_error": "On oxides and halides with a U in our tests, it missed measured formation enthalpies by 0.03 eV per atom and volumes by 1% on average. Its competing phases and elements may have used one too. Put on one zero, their energies agreed within 0.13 meV per atom in nine of ten, but about one magnetic run in fifty ended in another state."}, "notes": ["A learned potential took the relaxation's first steps, and DFT finished it. No distortion of lower symmetry was looked for, except any that an order of spins or orbitals brings, so the crystal may be unstable against one.", "The hull is built from a list of measured and predicted phases of these elements, in the same method. Most of those were relaxed by a learned potential and then loosely by DFT, which in a few left the potential's cell as it was.", "The energies of the metals with a U, and of O₂, F₂ and Cl₂, each have a shift that is fitted to measured formation enthalpies.", "A label such as Ca1 counts that element's sites, in the structure's order.", "The formation energy is relative to fcc Ca, Mn's fitted energy and O₂'s fitted energy.", "Our list of phases has no other structure of this formula, so none was compared.", "Its gap is called direct or indirect in the zone of the magnetic cell, which is twice as large as the crystal's primitive cell and folds its bands.", "In our tests on oxides, the gap in r²SCAN with a U missed measured ones by 0.5 eV on average, and was about as often too wide as too narrow.", "r²SCAN+U can choose the wrong magnetic order, or give one to a crystal that really has none."], "caution": "Some of these results are doubtful; see the notes after them.", "structure": {"cell": {"a": 5.417, "c": 18.998}, "sites": [["Ca", "3a", 0, 0, 0], ["Ca", "6c", 0, 0, 0.2001], ["Mn", "6c", 0, 0, 0.4047], ["O", "6c", 0, 0, 0.3173], ["O", "18h", 0.1635, 0.8365, 0.1011]], "relaxed_in": "r²SCAN+U (U = 1.7 eV on Mn)", "before_relaxation": {"source": "a guess, made by putting other elements into another crystal's structure, and relaxing or resizing it with learned potentials", "space_group": "R-3m", "cell": {"a": 5.432, "c": 18.998}, "sites": [["Ca", "3a", 0, 0, 0], ["Ca", "6c", 0, 0, 0.1997], ["Mn", "6c", 0, 0, 0.4049], ["O", "6c", 0, 0, 0.3172], ["O", "18h", 0.1635, 0.8365, 0.1013]]}}, "values": {"formation_energy_eV_per_atom": -2.385, "energy_above_hull_meV_per_atom": 102, "band_gap_eV": 2.13, "gap_is_direct": true, "least_direct_gap_eV": 2.13, "density_g_per_cm3": 3.69, "volume_Å3_per_atom": 12.38, "magnetic_order": "antiferromagnetic", "kind_of_order_is_decided_in_this_method": true, "net_moment_μB_per_formula_unit": 0.0, "dimensions_of_bonding": 3, "is_polar": false, "nearest_neighbours_Å": {"Mn–O": 1.66, "Ca–O": 2.23}, "neighbours": {"Ca1": "12 O (6 at 2.46 and 6 at 3.14 Å) [distorted CaO₁₂ icosahedron]", "Ca2": "10 O (1 at 2.23, 3 at 2.43 and 6 at 2.78 Å)", "Mn": "4 O (1 at 1.66 and 3 at 1.69 Å) [MnO₄ tetrahedron]", "O1": "1 Mn at 1.66 Å and 4 Ca (1 at 2.23 and 3 at 3.14 Å)", "O2": "1 Mn at 1.69 Å and 4 Ca (1 at 2.43, 1 at 2.46 and 2 at 2.78 Å)"}, "shortest_distances_of_other_pairs_Å": {"Ca–Mn": 3.34, "Ca–Ca": 3.38, "Mn–Mn": 3.62}, "lowest_mixture_of_other_formulas": [{"formula": "Ca2Mn3O8", "space_group": "C2/m", "share_of_atoms": 0.5, "formation_energy_eV_per_atom": -2.432, "structure_is_from": "the Materials Project"}, {"formula": "Ca2MnO4", "space_group": "I4_1/acd", "share_of_atoms": 0.269, "formation_energy_eV_per_atom": -2.784, "structure_is_from": "the Materials Project"}, {"formula": "CaO2", "space_group": "C2/c", "share_of_atoms": 0.231, "formation_energy_eV_per_atom": -2.259, "structure_is_from": "OQMD"}], "energy_above_that_mixture_meV_per_atom": 102}, "notes_on_the_results": {"notes": ["Through its 12 O, Ca1 shares faces with 8 Ca, and edges with 6 Ca and 6 Mn. Through its 10 O, Ca2 shares faces with 7 Ca, edges with 3 Mn, and corners with 6 Ca and 4 Mn. Through its 4 O, Mn shares edges with 6 Ca, and corners with 4 Ca.", "The relaxed crystal is itself among the listed phases, one built by analogy with a form of Ba₃Mn₂O₈.", "Occupations of the d shells' natural orbitals, out of 1 for each spin, with U = 1.7 eV on Mn: Mn, majority 0.99 × 2, 0.48 × 2, 0.47 and minority 0.39 × 2, 0.38, 0.26 × 2.", "The electrons with a U may settle in several states, and this is the lowest that a search found in this cell."]}, "run_times": {"relaxation_and_ground_state": ["The learned potential PET-OMat, first guess at the structure, which DFT may not use (13 atoms): 10 s on 4 vCPUs (Intel Xeon).", "r²SCAN+U single point, 12 runs: from 6 s (13 atoms, 50 k-points, light settings) to 26 s (13 atoms, 288 k-points, spin-polarised) on 4 vCPUs (AMD EPYC), summing to 3.0 min.", "r²SCAN+U single point, 5 runs (26 atoms, spin-polarised): from 8 s (32 k-points, light settings) to 23 s (144 k-points) on 16 vCPUs (AMD EPYC), summing to 62 s.", "r²SCAN+U search for the lowest filling of the orbitals, 2 runs (spin-polarised, light settings): 11 s (26 atoms, 9 k-points) and 16 s (13 atoms, 16 k-points) on 4 vCPUs (AMD EPYC).", "r²SCAN+U relaxation (13 atoms, 108 k-points, spin-polarised, 5 steps): 11 s on 16 vCPUs (AMD EPYC).", "r²SCAN+U single point with band energies, 2 runs (26 atoms, 144 k-points, spin-polarised): 34 s (bands at 23 k-points) and 51 s (bands at 78 k-points) on 16 vCPUs (AMD EPYC).", "Together these used 57 vCPU-minutes."]}}